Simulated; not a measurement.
{"formula": "NaCuSc2Se4", "space_group": "Cmcm", "property": "Bader charges", "method": {"name": "r²SCAN, with Bader's analysis of the density", "program": "our DFT code", "known_error": "In our tests on over 100 crystals, our DFT code's and VASP's mean charges of an element differed by 0.01 e in the median, and by about 0.3 e at most, in perchlorates, where our DFT code's match a calculation with all the electrons."}, "notes": ["Sites are numbered by element in the order of the structure's list, and are given only where an element's atoms differ by 0.05 e or more.", "A Bader charge is not an oxidation state: in a salt it's usually smaller, and in an alloy it also counts how the atoms share the space.", "Our own script averages the atoms' charges, and gives any maximum of the density on a bond between two like atoms of a non-metal or metalloid to those atoms.", "The remaining notes are on the crystal's structure and ground state.", "r²SCAN puts Cu's and Ag's filled d levels too high, so such a compound's gap is typically 0.6 to 1.1 eV too narrow, and can close."], "structure": {"cell": {"a": 3.872, "b": 13.002, "c": 13.766}, "sites": [["Na", "4c", 0, 0.1218, 0.25], ["Cu", "4c", 0, 0.8431, 0.25], ["Sc", "8f", 0, 0.3671, 0.0686], ["Se", "4a", 0, 0, 0], ["Se", "4c", 0, 0.451, 0.25], ["Se", "8f", 0, 0.2691, 0.6109]], "relaxed_in": "r²SCAN", "starting_structure": "a calculated one from the Alexandria database"}, "values": {"mean_charges_e": {"Na": 0.87, "Cu": 0.33, "Sc": 1.8, "Se": -1.2}, "charges_of_unlike_sites_e": {"Se1": -1.29, "Se2": -1.1, "Se3": -1.2}, "mean_basin_volumes_Å3": {"Na": 9.7, "Cu": 13.7, "Sc": 10.9, "Se": 32.0}}, "ground_state": {"method": "r²SCAN", "program": "our DFT code", "energy_above_hull_meV_per_atom": 23, "magnetic_order": "none"}, "run_times": {"this_property": ["Our DFT code, r²SCAN single point with Bader charges (16 atoms, 180 k-points): 45 s on 16 vCPUs (Intel Xeon)."]}}